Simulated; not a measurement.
{"reaction": "AlMe(NMe2)2 → Al(NMe2)2 + Me", "what": "Loss of Me from bis(dimethylamido)(methyl)aluminium as a radical, in the gas", "ligands": {"Me": "methyl", "NMe2": "dimethylamido"}, "about": "Each species is calculated as one uncharged molecule in vacuum, in its lowest form found, whatever its form in a real solid, liquid or vapour. Molecules are chosen to fill series, and some have never been made.", "series": ["Loss of Me from MMe(NMe2)2 as a radical, in the gas", "Loss of X from Al(NMe2)2X as a radical, in the gas", "Loss of Me from AlMeZ2 as a radical, in the gas", "Loss of Me from AlMeₙ(NMe2)₃₋ₙ as a radical, in the gas"], "method": {"program": "The DFT code, in Gaussian basis sets, with all electrons and scalar relativity (X2C).", "structures": "Shapes, conformers and spins were searched with the learned potential OrbMol-v2. The lowest few of each spin were then relaxed in PBE0-D3(BJ), which also gave the harmonic vibrations. That used x2c-TZVPPall on C and H, and the energies' basis on other atoms.", "energies": "Single points on those structures, each with a search for lower electronic states, in x2c-TZVPPall (quadruple zeta from K on) with added diffuse functions, and with no counterpoise correction. Open shells are unrestricted, and so is a singlet where that lowers it. Each species has the spin that is lowest in ωB97M-V, which is the main method. ωB97M(2) is a double hybrid.", "CCSD(T)": "On restricted Hartree–Fock orbitals, in x2c-TZVPPall, plus MP2's change on going to x2c-QZVPPall with added diffuse functions. Hf to Hg instead have cc-pwCVTZ-PP and cc-pwCVQZ-PP, with core potentials. The valence is correlated, with any shells just under it, and the rest is frozen. It isn't extrapolated to a complete basis.", "thermal_terms": "An ideal gas at 1 bar, of rigid rotors with PBE0-D3(BJ)'s unscaled harmonic vibrations. The entropy of modes under about 100 cm⁻¹ is damped by Grimme's formula. Only one conformer counts, so entropies and free energies of floppy molecules are rough. All the methods share these terms, and the spin–orbit shift.", "charges_and_bond_orders": "Intrinsic charges and spin populations come from the DFT code's own form of intrinsic atomic orbitals, and bond orders are Wiberg–Mayer indices in similar orbitals.", "spin_orbit_coupling": "Only degenerate radicals' first-order lowering is counted, from their PBE0 orbitals, or for a free atom from the DFT code's built-in PBE atom."}, "check_against_measurements": "This reaction counts as unchecked, as the check had too few cases like it. On 36 measured main-group bond enthalpies (nearly all to H, halogens or alkyls, and none of them to Ga or In), ωB97M-V is off by a mean of 10 kJ/mol (3.1%), and passes the marks that were set beforehand.", "check_of_the_search": "Of 139 random reactions that were searched again, with 2.5 times the effort and other random starts, 0 of 263 species and 2 of 32 saddles came out over 4 kJ/mol lower. The largest fall in a barrier was 41 kJ/mol (13%). The reaction enthalpies moved by a mean of 0.1 kJ/mol (0.04%). That leaves out 1 whose repeat hadn't ended.", "products_less_reactants": {"enthalpy_at_298_K_kJ_per_mol": {"ωB97M-V": 367.5, "PBE0-D3(BJ)": 339.5, "r²SCAN-D4": 323.9, "ωB97M(2)": 356.7, "CCSD(T)": 350.4}, "agreement": "The 5 values agree on its sign. They span 44 kJ/mol, or 12% of ωB97M-V's.", "its_parts_kJ_per_mol": {"ωB97M-V electronic energy": 380.5, "spin–orbit shift": 0.0, "PBE0-D3(BJ) zero-point energy": -17.1, "heating to 298 K": 4.1}, "PBE0-D3(BJ)_entropy_at_298_K_J_per_mol_K": 155, "ωB97M-V_Gibbs_energy_at_1_bar_kJ_per_mol": {"298 K": 321, "500 K": 288, "700 K": 256}, "D3(BJ)_dispersion's_part_of_PBE0's_value_kJ_per_mol": 7.5}, "the_broken_bond_in_PBE0-D3(BJ)": {"ligand": "Me", "distances_Å": {"Al–C": 1.952}, "bond_order": 0.84, "relaxed_force_constant_N_per_m": 232, "ligand's_intrinsic_charge_e": -0.38, "ligand's_Bader_charge_e": -0.75, "electronic_energy_to_part_the_unrelaxed_fragments_kJ_per_mol": 393, "their_relaxation_afterwards_kJ_per_mol": {"the rest": -1, "the ligand": -40}}, "ceilings_on_the_rate": {"method": "A rough ceiling, as no path was searched: the equilibrium constant, times the rate at which the two products would rejoin if every collision of hard spheres 5 Å across did so, and at most kT/h. A barrier to rejoining, a change of spin or the need to line up makes the real rate lower, perhaps by powers of ten. It's the forward rate alone, in the high-pressure limit, so a small molecule at a reactor's pressure can be far slower, and a surface far faster. The rates aren't checked against measurements, and an error of 10 kJ/mol changes one 8-fold at 300 °C. The methods share their entropies, whose error can be tenfold too, and isn't in the spread.", "200 °C": {"log10_of_the_rate_per_s": {"ωB97M-V": -22.3, "PBE0-D3(BJ)": -19.2, "r²SCAN-D4": -17.5, "ωB97M(2)": -21.1, "CCSD(T)": -20.4}, "spread_across_methods_in_powers_of_ten": 4.8, "in_ωB97M-V": {"set_by": "the products' parting", "ΔH_kJ_per_mol": 367, "log10_of_the_prefactor_of_exp(−ΔH/RT)_per_s": 18.2}}, "300 °C": {"log10_of_the_rate_per_s": {"ωB97M-V": -15.2, "PBE0-D3(BJ)": -12.7, "r²SCAN-D4": -11.3, "ωB97M(2)": -14.2, "CCSD(T)": -13.7}, "spread_across_methods_in_powers_of_ten": 4.0, "in_ωB97M-V": {"set_by": "the products' parting", "ΔH_kJ_per_mol": 367, "log10_of_the_prefactor_of_exp(−ΔH/RT)_per_s": 18.2}}, "400 °C": {"log10_of_the_rate_per_s": {"ωB97M-V": -10.3, "PBE0-D3(BJ)": -8.1, "r²SCAN-D4": -6.9, "ωB97M(2)": -9.4, "CCSD(T)": -8.9}, "spread_across_methods_in_powers_of_ten": 3.4, "in_ωB97M-V": {"set_by": "the products' parting", "ΔH_kJ_per_mol": 366, "log10_of_the_prefactor_of_exp(−ΔH/RT)_per_s": 18.1}}}, "species": [{"species": "AlMe(NMe2)2", "name": "bis(dimethylamido)(methyl)aluminium", "formula": "C5H15AlN2", "spin": "singlet", "starts_relaxed": {"by the learned potential": 32, "by DFT, until clearly higher": 1}, "in_PBE0-D3(BJ)": {"bonds_to_the_centre": [{"ligand": "Me", "count": 1, "distances_Å": {"Al–C": 1.952}, "bond_order": 0.84, "relaxed_force_constant_N_per_m": 232, "ligand's_intrinsic_charge_e": -0.38}, {"ligand": "NMe2", "count": 2, "distances_Å": {"Al–N": 1.782}, "bond_order": 0.88, "relaxed_force_constant_N_per_m": 366, "ligand's_intrinsic_charge_e": -0.39}], "angles_degrees": {"C–Al–N": [119, 121], "N–Al–N": [120]}, "centre's_charge_e": {"intrinsic": 1.16, "Bader": 2.38}, "dipole_moment_D": 0.15, "highest_filled_level_eV": -5.84, "orbital_gap_eV": 5.51, "zero_point_energy_kJ_per_mol": 526.2, "entropy_at_298_K_J_per_mol_K": 452, "strongest_harmonic_infrared_bands_[cm⁻¹,km/mol]": [[1026, 267], [1229, 136], [1316, 128], [2969, 460], [2999, 217]], "atoms_Å": "Al 0.000 0.000 0.000; C -0.633 -1.804 0.392; H -1.669 -1.806 0.739; H -0.570 -2.468 -0.472; H -0.032 -2.260 1.185; C 1.786 1.477 -1.701; N 0.918 0.347 -1.488; C 0.879 -0.517 -2.641; H 1.422 2.137 -2.502; H 2.796 1.151 -1.991; H 1.887 2.075 -0.794; H 0.487 0.003 -3.528; H 0.240 -1.384 -2.462; H 1.879 -0.890 -2.903; C -0.265 2.719 0.928; N -0.333 1.302 1.170; C -0.748 1.009 2.519; H 0.504 3.211 1.542; H -1.222 3.207 1.164; H -0.043 2.931 -0.118; H -1.727 1.453 2.747; H -0.829 -0.069 2.680; H -0.036 1.400 3.262"}}, {"species": "Al(NMe2)2", "name": "bis(dimethylamido)aluminium", "formula": "C4H12AlN2", "spin": "doublet", "⟨S²⟩_in_ωB97M-V": 0.751, "starts_relaxed": {"by the learned potential": 32, "by DFT, until clearly higher": 1}, "in_PBE0-D3(BJ)": {"bonds_to_the_centre": [{"ligand": "NMe2", "count": 2, "distances_Å": {"Al–N": 1.789}, "bond_order": 0.92, "relaxed_force_constant_N_per_m": 346, "ligand's_intrinsic_charge_e": -0.38}], "angles_degrees": {"N–Al–N": [119]}, "centre's_charge_e": {"intrinsic": 0.76, "Bader": 1.62}, "centre's_intrinsic_spin_population": 0.88, "dipole_moment_D": 0.51, "highest_filled_level_eV": -5.34, "orbital_gap_eV": 3.35, "zero_point_energy_kJ_per_mol": 430.8, "entropy_at_298_K_J_per_mol_K": 413, "strongest_harmonic_infrared_bands_[cm⁻¹,km/mol]": [[1014, 258], [1224, 94], [1308, 84], [2974, 440], [3006, 191]], "atoms_Å": "Al 0.000 0.000 0.000; C 2.377 0.452 -1.540; N 0.941 0.337 -1.484; C 0.338 0.416 -2.792; H 2.821 0.311 -0.553; H 2.694 1.436 -1.914; H 2.813 -0.304 -2.208; H 0.728 -0.359 -3.467; H 0.528 1.388 -3.268; H -0.745 0.286 -2.729; C 1.670 1.468 1.812; N 0.688 0.434 1.593; C 0.233 -0.155 2.828; H 1.286 2.247 2.487; H 1.945 1.953 0.874; H 2.588 1.070 2.267; H 1.053 -0.650 3.368; H -0.194 0.598 3.506; H -0.538 -0.907 2.640"}}, {"species": "Me", "name": "methyl radical", "formula": "CH3", "smiles": "[CH3]", "spin": "doublet", "⟨S²⟩_in_ωB97M-V": 0.753}], "run_times": ["search over shapes, conformers and spins, with the learned potential OrbMol-v2, 3 runs (4 to 23 atoms): 14 to 139 s each on 4 vCPUs (AMD EPYC).", "PBE0-D3(BJ) relaxations and vibrations, in the DFT code, 2 runs (19 to 23 atoms): 102 to 110 s each on 8 vCPUs (AMD EPYC).", "single points in four functionals, with PBE0's charges and bond orders, in the DFT code, 2 runs (19 to 23 atoms): 70 to 84 s each on 8 vCPUs (AMD EPYC).", "PBE0-D3(BJ) relaxations and vibrations, in the DFT code (4 atoms): 14 s on 4 vCPUs (Intel Xeon).", "single points in four functionals, with PBE0's charges and bond orders, in the DFT code (4 atoms): 15 s on 4 vCPUs (AMD EPYC).", "CCSD(T) in a triple-zeta basis, and MP2 in a quadruple-zeta one, in the DFT code (23 atoms): 235 s on 32 vCPUs (AMD EPYC).", "CCSD(T) in a triple-zeta basis, and MP2 in a quadruple-zeta one, in the DFT code (19 atoms): 989 s on 16 vCPUs (AMD EPYC).", "CCSD(T) in a triple-zeta basis, and MP2 in a quadruple-zeta one, in the DFT code (4 atoms): 4 s on 4 vCPUs (AMD EPYC).", "PBE0-D3(BJ) single points of the two unrelaxed fragments, in the DFT code (19 atoms): 6 s on 4 vCPUs (AMD EPYC)."]}